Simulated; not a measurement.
{"formula": "Sc4Pd2AuZn", "space_group": "R-3m", "property": "Mössbauer parameters", "of": {"nucleus": "197Au"}, "method": {"name": "r²SCAN", "program": "dft", "known_error": "Those of linear gold(I) were 11 to 38% too small, and those of square-planar gold(III) up to 1.9 mm/s off, most of all where the measured one is near zero."}, "notes": ["Spin–orbit coupling is left out, which can move the gradients at and beside Au. In our tests it moved some heavy elements' by next to nothing, and Bi's in Bi₂Se₃ by over half.", "The line was fitted to shifts from −1.47 to +2.45 mm/s, so one outside that range may be further off."], "structure": {"cell": {"a": 4.696, "c": 23.162}, "sites": [["Sc", "6c", 0, 0, 0.1247], ["Sc", "6c", 0, 0, 0.3753], ["Pd", "6c", 0, 0, 0.2448], ["Au", "3a", 0, 0, 0], ["Zn", "3b", 0, 0, 0.5]], "relaxed_in": "r²SCAN", "starting_structure": "a calculated one from the Alexandria database"}, "values": {"sites": {"Au": {"isomer_shift_mm_per_s": null, "quadrupole_splitting_mm_per_s": 0.14, "Vzz_1e21_V_per_m2": 1.32, "asymmetry": 0, "Vzz_axis": "along c (towards a neighbouring Sc)"}}}, "ground_state": {"method": "r²SCAN", "program": "dft", "energy_above_hull_meV_per_atom": 16, "magnetic_order": "none"}, "notes_on_the_results": {"notes": ["The parameters are for atoms at rest. Velocities are for the γ ray of 77.3 keV. The splitting has the sign of eQVzz, for the ground level's tabulated quadrupole moment Q of +547 mb (Stone, IAEA, INDC(NDS)-0833, 2021).", "At Au the isomer shift comes out as +6.45 mm/s.", "By Löwdin's projections in the DFT code, Au's d orbitals hold 9.57 electrons, and dxy + dx²−y² − (dxz + dyz)/2 − dz² is −0.01, with z along the axis of Vzz. These counts move charge from anions to cations, so they compare only between sites with like neighbours, and to about 0.03 electron. A positive imbalance makes Vzz more positive, but uneven p orbitals, which aren't counted, often outweigh it.", "The isomer shift is against a source in Pt, from the density at the nucleus by a straight line that is fitted to the measured shifts of 12 sites. It misses those by nearly a fifth of their range, so the shift isn't given as a value."]}, "run_times": {"this_property": ["r²SCAN single point with electric field gradients (8 atoms, 2,916 k-points): 2.5 min on 4 vCPUs (Intel Xeon).", "r²SCAN single point with electric field gradients on a coarser k-mesh as a check (8 atoms, 1,372 k-points): 42 s on 4 vCPUs (Intel Xeon).", "r²SCAN single point (8 atoms, 784 k-points): 25 s on 4 vCPUs (AMD EPYC).", "Together these used 14 vCPU-minutes."]}}